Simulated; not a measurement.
{"formula": "C10H11ClO4S", "space_group": "P2_1", "property": "refractive index and optical absorption", "method": {"name": "r²SCAN+rVV10 by independent particles, moved to HSE06's gap, without excitons, local fields, phonons or spin–orbit coupling", "program": "dft", "known_error": "In our tests on three crystals of molecules or rare-gas atoms the refractive index was 6 to 9% too high, partly because their relaxed cells are denser than the measured ones."}, "notes": ["The onsets rest on HSE06's gap, which is too narrow in such crystals, and leave out excitons, which lower a real edge and so take back much of that error, or reverse it. In our two tests, that gap lay 0.3 and 0.4 eV above the measured edge of absorption.", "Coordinates of k are in the reciprocal axes of the conventional cell.", "The remaining notes are on the crystal's structure and ground state.", "In a crystal of molecules, the gap in r²SCAN+rVV10 was typically 35 to 45% narrower than by G₀W₀ in our tests."], "values": {"refractive_index_at_long_wavelengths": 1.71, "electronic_permittivity": 2.93, "refractive_index_at_589_nm": 1.74, "refractive_index_at_589_nm_by_polarisation": {"nearly perpendicular to the ab plane": 1.72, "along b": 1.73, "at 6° from a": 1.78}, "birefringence_at_long_wavelengths": 0.059, "birefringence_at_589_nm": 0.061, "abbe_number": 31, "onset_of_direct_absorption_at_1_per_μm_eV": 5.05, "onset_above_band_gap_eV": 0.01, "onset_of_direct_absorption_at_10_per_μm_eV": 5.07, "direct_absorption_at_589_nm_per_μm": 0, "efficiency_of_an_ideal_solar_cell_0.5_μm_thick_by_direct_absorption_percent": 0.0}, "structure": {"cell": {"a": 10.671, "b": 4.976, "c": 10.831, "beta": 111.9}, "sites": [["C", "2a", -0.0056, 0, 0.294], ["C", "2a", 0.0212, 0.1786, 0.8909], ["C", "2a", 0.0538, 0.8821, 0.2117], ["C", "2a", 0.0644, 0.1847, 0.3908], ["C", "2a", 0.185, 0.9569, 0.2276], ["C", "2a", 0.196, 0.252, 0.4054], ["C", "2a", 0.2574, 0.1404, 0.3245], ["C", "2a", 0.3285, 0.9369, 0.8504], ["C", "2a", 0.437, 0.9012, 0.794], ["C", "2a", 0.4389, 0.1068, 0.6919], ["H", "2a", 0.0246, -0.0149, 0.8442], ["H", "2a", 0.0176, 0.2735, 0.4543], ["H", "2a", 0.0278, 0.6463, 0.0382], ["H", "2a", 0.1081, 0.4469, 0.718], ["H", "2a", 0.1254, 0.2408, 0.9458], ["H", "2a", 0.2311, 0.8719, 0.1625], ["H", "2a", 0.2296, 0.941, 0.7698], ["H", "2a", 0.345, 0.1282, 0.9038], ["H", "2a", 0.3594, 0.1948, 0.3366], ["H", "2a", 0.4347, 0.0006, 0.6021], ["H", "2a", 0.4668, 0.7205, 0.2686], ["O", "2a", 0.2033, 0.672, 0.5545], ["O", "2a", 0.3267, 0.2887, 0.6643], ["O", "2a", 0.4108, 0.5454, 0.5157], ["O", "2a", 0.4789, 0.2254, 0.1737], ["S", "2a", 0.2888, 0.4698, 0.5331], ["Cl", "2a", 0.3298, 0.6764, 0.9624]], "relaxed_in": "r²SCAN+rVV10", "starting_structure": "a measured one from the Crystallography Open Database"}, "ground_state": {"method": "r²SCAN+rVV10", "program": "dft", "energy_above_hull_meV_per_atom": 247, "magnetic_order": "none"}, "notes_on_the_results": {"notes": ["Every transition is moved up by 0.84 eV, which makes the least direct gap 5.05 eV, as in HSE06. That is also its band gap, to within 0.02 eV.", "The transition across r²SCAN+rVV10's least direct gap, at a point near k = (0.5, 0.46, −0.04), is allowed: its Kane energy 2|p|²/m is 1.08 eV, as a mean over polarisations. That is summed over the 2 transitions within about 0.03 eV of the lowest. Another strong transition lies only 0.04 eV higher, and isn't counted.", "The polarisations' onsets lie close together: their spread, from where one reaches 1 per μm to where all do, is 0.03 eV.", "Up to 12 eV, the mean ε₂, smoothed by 0.1 eV, has 5 peaks, of which the lowest in energy and the most prominent are 3.5 at 5.6 eV, 3.0 at 6.1 eV, 1.5 at 8.6 eV and 3.3 at 11.1 eV.", "The remaining notes are on the crystal's structure and ground state.", "Its volume ends 6% smaller than in the measured structure from which it began. The calculation leaves out thermal and zero-point expansion."]}, "run_times": {"this_property": ["HSE06 single point with band energies (54 atoms, 12 k-points, bands at 9 k-points): 52 s on 16 vCPUs (AMD EPYC).", "r²SCAN+rVV10 single point with independent-particle optics (54 atoms, 36 k-points, 18-point k-mesh for the optics, 218 bands, k·p interpolation between the k-points): 26 s on 16 vCPUs (AMD EPYC).", "r²SCAN+rVV10 single point with independent-particle optics (54 atoms, 36 k-points, 1 k-point for the optics, 82 empty bands): 48 s on 16 vCPUs (Intel Xeon).", "Together these used 34 vCPU-minutes."]}}